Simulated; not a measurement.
{"material": "amorphous Si₂Ta₂O₉ on GaAs", "family": "amorphous insulators on silicon, germanium and other cubic channels", "design": {"channel": "GaAs", "host": "Si", "guest": "Ta", "share": 0.5, "nitrogen": 0}, "what": "one cell of amorphous Si₂Ta₂O₉", "formula": "Ta16O72Si16", "method": "Quenched from the melt with the learned potential PET-MAD, which also gave the vibrations, and relaxed with its cell in r²SCAN (our DFT code). The gap with vibrations is from one snapshot, so its difference from the gap at rest is noisy. A gap is at Γ. It passes over one filled level for every 20 anions, and up to as many empty ones that are spread over fewer than ten atoms. The optical permittivity is from r²SCAN in VASP.", "check_against_measurements": {"summary": "This method failed its check, against internal photoemission from one group on 12 channels and photoemission from seven groups on silicon. Between channels, a change in the insulator's conduction edge over the channel's valence edge was 0.68 eV off (root mean square), where 0.5 was allowed and predicting no change gives 0.70. A change of insulator was 0.69 eV off for electrons, against 0.64, and 0.87 for holes, against 0.92. Without silica, both were about twice as far off as predicting no change. Against internal photoemission, the conduction edges of insulators other than silica lay 0.5 eV too low on silicon, on average, and 0.5 eV too high on germanium. Barriers for holes were 0.7 eV too high on average, and Al₂O₃'s and HfO₂'s on silicon 0.9 to 2.3 eV too high. Nine of the alloy channels weren't compared, SiGe among them. The channel's gap, which the barrier for electrons subtracts, is unchecked, as are the density, the permittivity and the bonds.", "properties": {}}, "caveats": ["By our own rule, a cell is partly crystallised if its cations' strongest Bragg peak is over half a perfect crystal's. Glassy ones have 0.15 to 0.4 of it, and some lie between.", "The hybrid's gaps of these glasses can miss those of real films by about 2 eV either way. Silica's is 9.9 eV against a measured 8.9 (Afanas'ev and Stesmans, 2000)."], "quench_ps": 13.8, "partly_crystallised": false, "density_g_cm3": 4.736, "optical_permittivity_zz": 3.028, "gap_ev": {"r2scan": 4.08, "hse06": 5.198, "dielectric_dependent_pbe0": 6.752, "dielectric_dependent_pbe0_with_vibrations": 6.386}, "cations": {"Si": {"anions_around": 4.062, "median_bond_angstrom": 1.62}, "Ta": {"anions_around": 5.438, "median_bond_angstrom": 1.939}}, "largest_force_left_ev_angstrom": 0.018, "structure_from_learned_potential": {"lattice_angstrom": [[11.59, 0.0, 0.0], [0.0, 11.59, 0.0], [0.0, 0.0, 11.59]], "sites_fractional": [["O", 0.3712, 0.0682, 0.3828], ["Si", 0.4243, 0.4057, 0.1785], ["Ta", 0.4829, 0.063, 0.2534], ["O", 0.9763, 0.4734, 0.2153], ["Si", 0.4645, 0.6699, 0.8707], ["O", 0.2402, 0.6388, 0.9948], ["O", 0.8052, 0.17, 0.7984], ["Si", 0.5088, 0.4167, 0.9136], ["O", 0.1145, 0.4089, 0.6147], ["O", 0.6447, 0.4151, 0.8782], ["Ta", 0.0653, 0.2931, 0.5041], ["O", 0.3254, 0.183, 0.676], ["O", 0.6378, 0.7285, 0.179], ["O", 0.2957, 0.353, 0.1874], ["O", 0.1673, 0.0141, 0.5585], ["Ta", 0.7408, 0.1733, 0.1206], ["O", 0.1845, 0.1628, 0.9516], ["O", 0.353, 0.0867, 0.1407], ["Ta", 0.7259, 0.4191, 0.5654], ["O", 0.9029, 0.4024, 0.4799], ["O", 0.1019, 0.3945, 0.3687], ["Si", 0.8303, 0.0578, 0.8848], ["O", 0.1844, 0.5073, 0.8129], ["O", 0.7222, 0.9423, 0.1875], ["O", 0.2117, 0.2246, 0.4901], ["O", 0.9069, 0.1426, 0.1369], ["O", 0.1922, 0.5567, 0.2268], ["O", 0.4418, 0.5325, 0.8695], ["O", 0.953, 0.2969, 0.9304], ["O", 0.8295, 0.7183, 0.8763], ["Ta", 0.7044, 0.8115, 0.8306], ["Ta", 0.0335, 0.1844, 0.011], ["Ta", 0.4128, 0.9125, 0.7669], ["O", 0.6579, 0.4145, 0.4166], ["O", 0.1781, 0.8061, 0.4935], ["O", 0.7407, 0.0742, 0.9877], ["O", 0.762, 0.8574, 0.4032], ["Ta", 0.7992, 0.9103, 0.5569], ["O", 0.595, 0.6865, 0.8309], ["Si", 0.815, 0.8843, 0.2776], ["O", 0.5955, 0.1048, 0.3697], ["O", 0.0862, 0.2453, 0.1682], ["O", 0.4386, 0.7282, 0.9969], ["O", 0.7472, 0.805, 0.6638], ["O", 0.903, 0.9896, 0.2936], ["Ta", 0.4384, 0.3045, 0.6771], ["Si", 0.311, 0.7426, 0.055], ["O", 0.0294, 0.6261, 0.9351], ["O", 0.9641, 0.0635, 0.9249], ["Ta", 0.2571, 0.0316, 0.0281], ["Si", 0.6249, 0.859, 0.1253], ["O", 0.1312, 0.4416, 0.0273], ["Ta", 0.7658, 0.6288, 0.1982], ["Ta", 0.028, 0.0852, 0.262], ["O", 0.6473, 0.8531, 0.9894], ["Si", 0.1469, 0.551, 0.9404], ["O", 0.5141, 0.3354, 0.2595], ["O", 0.7269, 0.2058, 0.5519], ["Ta", 0.7985, 0.3508, 0.867], ["O", 0.0648, 0.6211, 0.4383], ["O", 0.4759, 0.401, 0.0477], ["O", 0.8528, 0.0459, 0.6285], ["O", 0.3468, 0.0051, 0.8829], ["O", 0.1152, 0.9758, 0.3498], ["Ta", 0.3082, 0.0947, 0.5359], ["Si", 0.3103, 0.6168, 0.2674], ["O", 0.5795, 0.1386, 0.1462], ["O", 0.8653, 0.495, 0.8591], ["Si", 0.8357, 0.185, 0.6508], ["O", 0.9663, 0.8896, 0.5152], ["O", 0.5089, 0.9151, 0.1899], ["Ta", 0.1347, 0.4061, 0.1902], ["Si", 0.6468, 0.3779, 0.2847], ["O", 0.4184, 0.5363, 0.2305], ["Si", 0.2093, 0.4893, 0.6763], ["Si", 0.0977, 0.9197, 0.48], ["Si", 0.8922, 0.6105, 0.9326], ["O", 0.0062, 0.1872, 0.3815], ["O", 0.3841, 0.7513, 0.7841], ["O", 0.7415, 0.5619, 0.6023], ["O", 0.3807, 0.9615, 0.6195], ["Si", 0.618, 0.1209, 0.5084], ["O", 0.3347, 0.4261, 0.6549], ["O", 0.6523, 0.9942, 0.5523], ["Ta", 0.9648, 0.5106, 0.374], ["O", 0.4979, 0.1767, 0.5606], ["O", 0.1117, 0.0364, 0.1144], ["O", 0.2976, 0.6386, 0.4042], ["O", 0.3217, 0.7344, 0.1936], ["Si", 0.1883, 0.6691, 0.4873], ["O", 0.7359, 0.2755, 0.2535], ["O", 0.8072, 0.9391, 0.826], ["O", 0.8265, 0.5914, 0.348], ["O", 0.4564, 0.3085, 0.838], ["O", 0.5766, 0.3801, 0.6366], ["O", 0.9677, 0.2215, 0.6137], ["O", 0.2532, 0.8669, 0.0316], ["O", 0.8346, 0.5916, 0.0582], ["O", 0.2125, 0.6138, 0.6129], ["O", 0.8619, 0.7692, 0.2163], ["O", 0.807, 0.3365, 0.697], ["O", 0.7501, 0.2956, 0.0204], ["O", 0.6744, 0.4911, 0.2062], ["O", 0.5669, 0.9186, 0.7813]]}, "structure_after_r2scan": {"lattice_angstrom": [[11.457, 0.267, 0.32], [0.267, 12.024, -0.215], [0.32, -0.215, 11.464]], "sites_fractional": [["O", 0.3732, 0.0657, 0.3863], ["Si", 0.4187, 0.4217, 0.1748], ["Ta", 0.491, 0.0501, 0.258], ["O", 0.9581, 0.5057, 0.23], ["Si", 0.4704, 0.673, 0.8643], ["O", 0.2313, 0.6517, 0.9817], ["O", 0.8069, 0.1659, 0.7987], ["Si", 0.5024, 0.4208, 0.9049], ["O", 0.1077, 0.4135, 0.609], ["O", 0.6415, 0.4013, 0.8749], ["Ta", 0.063, 0.2975, 0.4974], ["O", 0.3134, 0.1856, 0.6804], ["O", 0.6654, 0.7183, 0.1801], ["O", 0.2893, 0.3705, 0.1893], ["O", 0.164, 0.0143, 0.5646], ["Ta", 0.7406, 0.1786, 0.1258], ["O", 0.1878, 0.15, 0.9524], ["O", 0.3638, 0.0692, 0.1405], ["Ta", 0.721, 0.4161, 0.571], ["O", 0.8945, 0.4083, 0.4897], ["O", 0.0886, 0.4004, 0.3629], ["Si", 0.8325, 0.0552, 0.8824], ["O", 0.2051, 0.4962, 0.8062], ["O", 0.739, 0.9206, 0.1871], ["O", 0.2072, 0.2205, 0.4895], ["O", 0.9066, 0.1397, 0.1459], ["O", 0.1742, 0.5707, 0.2282], ["O", 0.4511, 0.5404, 0.8625], ["O", 0.9571, 0.2877, 0.9217], ["O", 0.8334, 0.7063, 0.861], ["Ta", 0.7123, 0.8085, 0.8296], ["Ta", 0.0316, 0.183, 0.011], ["Ta", 0.4202, 0.9046, 0.7584], ["O", 0.6508, 0.4264, 0.4245], ["O", 0.1798, 0.8054, 0.512], ["O", 0.7413, 0.0763, 0.9931], ["O", 0.7604, 0.8542, 0.4113], ["Ta", 0.801, 0.9111, 0.5611], ["O", 0.6039, 0.6905, 0.8278], ["Si", 0.8233, 0.8719, 0.2847], ["O", 0.6052, 0.0862, 0.3716], ["O", 0.0697, 0.2821, 0.14], ["O", 0.4327, 0.7306, 0.9933], ["O", 0.7585, 0.8013, 0.6599], ["O", 0.8962, 0.9826, 0.3074], ["Ta", 0.4306, 0.3011, 0.6718], ["Si", 0.2987, 0.7484, 0.0483], ["O", 0.0318, 0.6187, 0.8982], ["O", 0.9649, 0.0627, 0.9235], ["Ta", 0.2654, 0.0279, 0.0285], ["Si", 0.6417, 0.8425, 0.1313], ["O", 0.1315, 0.4637, 0.0244], ["Ta", 0.7965, 0.6192, 0.208], ["Ta", 0.0218, 0.0683, 0.2714], ["O", 0.6543, 0.8457, 0.9924], ["Si", 0.1525, 0.5564, 0.9279], ["O", 0.5129, 0.366, 0.2574], ["O", 0.7272, 0.1986, 0.5466], ["Ta", 0.8004, 0.3426, 0.8671], ["O", 0.0569, 0.6287, 0.4584], ["O", 0.469, 0.4073, 0.0409], ["O", 0.8583, 0.0469, 0.6228], ["O", 0.3579, 0.9978, 0.882], ["O", 0.1149, 0.9667, 0.3563], ["Ta", 0.3036, 0.0926, 0.5446], ["Si", 0.2922, 0.6285, 0.2595], ["O", 0.5793, 0.1389, 0.159], ["O", 0.8616, 0.4828, 0.8581], ["Si", 0.8343, 0.1811, 0.6457], ["O", 0.9691, 0.8844, 0.5178], ["O", 0.5221, 0.903, 0.1989], ["Ta", 0.1273, 0.4224, 0.1847], ["Si", 0.6463, 0.3939, 0.2886], ["O", 0.4059, 0.5527, 0.2123], ["Si", 0.2092, 0.4848, 0.6648], ["Si", 0.1015, 0.9172, 0.4889], ["Si", 0.895, 0.6011, 0.9168], ["O", 0.0134, 0.1912, 0.3685], ["O", 0.3921, 0.7508, 0.7766], ["O", 0.723, 0.549, 0.6298], ["O", 0.3846, 0.9646, 0.6172], ["Si", 0.6214, 0.1154, 0.5099], ["O", 0.3327, 0.4166, 0.6242], ["O", 0.6523, 0.9984, 0.5669], ["Ta", 0.9554, 0.5245, 0.3972], ["O", 0.4947, 0.1737, 0.5589], ["O", 0.1163, 0.0509, 0.1271], ["O", 0.2891, 0.6438, 0.3996], ["O", 0.2966, 0.7425, 0.189], ["Si", 0.1829, 0.6719, 0.4968], ["O", 0.7278, 0.2819, 0.2589], ["O", 0.8094, 0.9374, 0.8248], ["O", 0.8163, 0.6044, 0.3786], ["O", 0.4375, 0.3222, 0.834], ["O", 0.5719, 0.367, 0.6402], ["O", 0.9669, 0.2193, 0.6006], ["O", 0.2433, 0.8719, 0.0262], ["O", 0.8532, 0.5965, 0.0519], ["O", 0.2113, 0.6091, 0.6149], ["O", 0.8861, 0.7571, 0.2329], ["O", 0.8008, 0.3246, 0.6953], ["O", 0.7489, 0.2931, 0.0238], ["O", 0.6964, 0.4951, 0.2135], ["O", 0.5732, 0.9092, 0.7781]]}, "run_times": ["r²SCAN and HSE06 on the channel's crystal in our DFT code (8 atoms): 46 s on 16 vCPUs (Intel Xeon).", "melt, quench and vibrations of the glass with PET-MAD, 6 runs (104 atoms): 1,718 to 2,191 s each on 4 vCPUs (AMD EPYC).", "r²SCAN relaxation of the glass in our DFT code, 6 runs (104 atoms): 182 to 539 s each on 16 vCPUs (AMD EPYC, Intel Xeon).", "levels of the glass in our DFT code, once with HSE06 and twice with dielectric-dependent PBE0, 6 runs (104 atoms): 229 to 577 s each on 16 vCPUs (AMD EPYC, Intel Xeon).", "melt and quench of the insulator on the channel with PET-MAD, 10 runs (230 atoms): 850 to 1,255 s each on 16 vCPUs (AMD EPYC, Intel Xeon).", "r²SCAN relaxation of the stack in our DFT code, 10 runs (230 atoms): 237 to 478 s each on 16 vCPUs (AMD EPYC, Intel Xeon)."]}